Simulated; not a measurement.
{"property": "energy of a planar fault", "host": "InAs", "host_structure": "zinc-blende", "fault": "shifted antiphase boundary on (1 1 0)", "series": ["The shifted antiphase boundary on (1 1 0) in zinc-blende crystals", "Planar faults in zinc-blende InAs"], "definition": "The energy is the excess over the perfect crystal, for each unit of the fault's area. The two elements change places across the boundary, and one side is shifted by 1/4[1 -1 2], so that as built no like atoms bond. As it relaxed, its two sides moved 0.3 Å sideways from the ideal structure's.", "method": "r²SCAN, with plane waves and PAW, in a periodic cell of 56 atoms with no vacuum, and two boundaries in its 61 Å. The learned potential PET-MAD relaxed 4 shaken starts, and 4 in cells doubled in the plane. r²SCAN relaxed the ideal structure, the potential's lowest and a shake of the best, with the atoms and the cell's third vector free. No atom was added or removed. The plane waves faded out smoothly about a cutoff of 390 eV, with Gaussian smearing of 0.01 eV, and energies are taken to zero width. It was relaxed on 6×5×1 k-points, and its energy is on 11×8×1. The DFT code's search for lower electronic states ran on each final structure, and included magnetic ones. HSE06, PBEsol and LDA repeated it as single points on r²SCAN's structures, at 300, 300 and 300 eV. The structures were scaled by 0.996 for PBEsol and 0.986 for LDA, which brings the pure host to that functional's own volume. HSE06 took the coarser mesh, and its energies add r²SCAN's change from that to the finer one. TASK gave band edges alone. There is no spin–orbit coupling, and no vibration or temperature. Neighbours are listed out to 3.23 Å, or to 1.22 times the nearest one's distance if that is more.", "known_errors": "Boundaries of this sort haven't been checked against measurements. Cells half as long again moved 14 faults' energies by 1.2 mJ/m² (0.5%) on average, and at most by 9 (2.5%). A search with about three times the starts changed none of 19 boundaries drawn at random.", "fault_energy_mJ_per_m2": {"r2SCAN": 507, "HSE06": 495, "PBEsol": 474, "LDA": 520}, "agreement": "The methods agree on the sign. They span 46, or 9% of their mean size.", "band_edges": {"about": "These are one-electron levels of the repeated cell, with no exciton. Each shift is from the perfect crystal's edge, aligned by the atoms' potentials midway between faults, and a narrowing over the gap means that the bands overlap. r²SCAN looked for the edges at the crystal's valleys and along lines of the plane's zone, and the other functionals took its best k-points, which are in the cell's first two reciprocal vectors. A share is a level's within 4 Å of a fault's middle, where 29% of the atoms lie. A level that the fault binds weakly or repels depends on the faults' spacing. A shift away from the gap comes from the repetition, and a lone fault has none. Against 12 measured falls of an exciton's energy at stacking faults, HSE06's narrowing had a median error of 23% (0.03 eV). It was within 15% for six of seven faults in 4H-SiC and 78% too large for the (4,1) fault, and 31 to 52% too small in GaN, ZnO and GaAs. Other boundaries' levels weren't checked. Cells half as long again moved five narrowings by 0.02 eV (14%) on average, and more than doubled 3C-SiC's, which is polar.", "HSE06": {"perfect_gap_eV": 0.345, "narrowing_eV": 0.065, "last_filled_level": {"shift_eV": 0.135, "share_near_a_fault": 0.88, "k_in_the_plane": [0.0, 0.0]}, "first_empty_level": {"shift_eV": 0.07, "share_near_a_fault": 0.28, "k_in_the_plane": [0.0, 0.0]}}, "r2SCAN": {"perfect_gap_eV": 0.087, "narrowing_eV": 0.055, "last_filled_level": {"shift_eV": 0.136, "share_near_a_fault": 0.88, "k_in_the_plane": [0.0, 0.0]}, "first_empty_level": {"shift_eV": 0.08, "share_near_a_fault": 0.3, "k_in_the_plane": [0.0, 0.0]}}, "TASK": {"perfect_gap_eV": 0.678, "narrowing_eV": 0.085, "last_filled_level": {"shift_eV": 0.154, "share_near_a_fault": 0.89, "k_in_the_plane": [0.0, 0.0]}, "first_empty_level": {"shift_eV": 0.068, "share_near_a_fault": 0.26, "k_in_the_plane": [0.0, 0.0]}}, "agreement_on_the_narrowing": "The methods agree on the sign. They span 0.03, or 44% of their mean size."}, "at_the_fault_r2SCAN": {"energy_for_each_cell_of_the_plane_meV": 834.5, "area_of_that_cell_ang2": 26.39, "on_the_coarser_mesh_mJ_per_m2": 506, "expansion_along_the_normal_ang": 0.401, "nearest_inequivalent_atoms": [{"element": "As", "height_ang": -3.49, "neighbours_ang": "1 In at 2.611, 2 In at 2.625, 1 In at 2.645", "bader_charge_e": -0.83}, {"element": "In", "height_ang": -3.43, "neighbours_ang": "3 As at 2.626, 1 As at 2.652", "bader_charge_e": 0.85}, {"element": "In", "height_ang": -1.44, "neighbours_ang": "1 As at 2.611, 2 As at 2.644, 1 As at 2.729", "bader_charge_e": 0.84}, {"element": "As", "height_ang": -1.26, "neighbours_ang": "1 In at 2.627, 2 In at 2.644, 1 In at 2.729", "bader_charge_e": -0.86}]}, "starts_on_the_coarser_mesh_r2SCAN": [{"start": "the ideal structure", "atoms": 56, "energy_mJ_per_m2": 506, "sideways_move_from_the_ideal_ang": 0.28, "ended": "as the one given"}, {"start": "the potential's lowest", "atoms": 56, "energy_mJ_per_m2": 506, "sideways_move_from_the_ideal_ang": 0.28}, {"start": "a shake of the best", "atoms": 56, "energy_mJ_per_m2": 506, "sideways_move_from_the_ideal_ang": 0.28}], "perfect_crystal_r2SCAN": {"space_group": "F-43m (216)", "unstrained_cell_to_which_the_indices_refer": {"a_ang": 6.109, "b_ang": 6.109, "c_ang": 6.109, "alpha": 90.0, "beta": 90.0, "gamma": 90.0}, "bulk_modulus_at_fixed_shape_and_sites_GPa": 57, "unstrained_gap_eV": 0.09, "atoms": [{"element": "In", "neighbours_ang": "4 As at 2.645", "bader_charge_e": 0.84}, {"element": "As", "neighbours_ang": "4 In at 2.645", "bader_charge_e": -0.84}]}, "structure_r2SCAN": {"space_group": "Pnma (62)", "cell_ang": [[4.32, 0.0, 0.0], [0.0, 6.109, 0.0], [0.0, 0.0, 61.28]], "atoms_ang": ["In 2.160 3.192 0.675", "As 0.000 4.719 0.681", "In 0.000 0.137 2.843", "As 2.160 1.663 2.834", "In 2.160 3.192 4.991", "As 0.000 4.719 5.003", "In 0.000 0.137 7.166", "As 2.160 1.662 7.149", "In 2.160 3.202 9.295", "As 0.000 4.723 9.332", "In 0.000 0.154 11.491", "As 2.160 1.644 11.433", "In 2.160 3.266 13.479", "As 0.000 4.780 13.659", "As 2.160 2.856 16.178", "In 0.000 4.370 16.358", "As 0.000 -0.117 18.405", "In 2.160 1.373 18.346", "As 2.160 2.913 20.505", "In 0.000 4.434 20.542", "As 0.000 -0.135 22.688", "In 2.160 1.391 22.671", "As 2.160 2.918 24.834", "In 0.000 4.444 24.846", "As 0.000 -0.136 27.003", "In 2.160 1.390 26.995", "As 2.160 2.917 29.156", "In 0.000 4.444 29.162", "As 0.000 -0.137 31.321", "In 2.160 1.389 31.315", "As 2.160 2.918 33.474", "In 0.000 4.445 33.483", "As 0.000 -0.137 35.643", "In 2.160 1.390 35.631", "As 2.160 2.920 37.789", "In 0.000 4.445 37.806", "As 0.000 -0.141 39.972", "In 2.160 1.380 39.935", "As 2.160 2.938 42.073", "In 0.000 4.428 42.131", "As 0.000 -0.198 44.299", "In 2.160 1.316 44.120", "In 0.000 0.211 46.998", "As 2.160 1.726 46.818", "In 2.160 3.209 48.986", "As 0.000 4.699 49.045", "In 0.000 0.148 51.182", "As 2.160 1.669 51.146", "In 2.160 3.191 53.311", "As 0.000 4.717 53.328", "In 0.000 0.138 55.486", "As 2.160 1.664 55.474", "In 2.160 3.191 57.635", "As 0.000 4.718 57.643", "In 0.000 0.138 59.802", "As 2.160 1.665 59.796"]}, "run_times": ["r²SCAN relaxation of the perfect crystal, in the DFT code (2 atoms): 10 s on 8 vCPUs (AMD EPYC).", "a search of a boundary's structures on the learned potential PET-MAD (56 atoms): 48 s on 16 vCPUs (AMD EPYC).", "r²SCAN relaxation of a fault, with single points of it and of the perfect crystal, in the DFT code (56 atoms): 1,193 s on 16 vCPUs (AMD EPYC).", "HSE06 single points on r²SCAN's structures, in the DFT code (56 atoms): 1,608 s on 16 vCPUs (Intel Xeon).", "PBEsol search for the perfect crystal's volume, in the DFT code (2 atoms): 4 s on 8 vCPUs (AMD EPYC).", "PBEsol single points on r²SCAN's structures, in the DFT code (56 atoms): 533 s on 16 vCPUs (Intel Xeon).", "LDA search for the perfect crystal's volume, in the DFT code (2 atoms): 4 s on 8 vCPUs (AMD EPYC).", "LDA single points on r²SCAN's structures, in the DFT code (56 atoms): 327 s on 16 vCPUs (Intel Xeon).", "TASK single points on r²SCAN's structures, in the DFT code (56 atoms): 674 s on 32 vCPUs (Intel Xeon)."]}